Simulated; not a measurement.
{"material": "amorphous SiO₂/largely crystalline HfO₂ with an oxide layer of 75% W and 25% Ge", "family": "dipole layers between amorphous silica and largely crystalline hafnia", "design": {"dopant": "W", "codopant": "Ge", "share": 25}, "added_cations_1e14_per_cm2": {"Ge": 1.81, "W": 5.44}, "method": "Learned potentials made this structure. NEP89 quenched the two films, and PET-MAD relaxed them, and then, with every mass set to 25 u, melted the middle of the stack at 5000 K, held it at 3200 K for 4.5 ps, cooled it to 1400 K in 9 ps and then to 100 K, and relaxed it. r²SCAN at 500 eV (PAW, Γ point, dipole correction) then relaxed it for up to 12 steps, towards 0.12 eV/Å. Atoms tagged 0 stayed where the potentials put them, and those tagged 2 moved as one body. The undoped stacks' and crystalline oxides' values were calculated beforehand in the DFT code, with the same PAW files. A threshold shift is the vacuum step of a blank, which is the same stack with a layer of HfO₂, less this stack's.", "check_against_measurements": "This method missed its check: for six elements, differences between mean shifts were 0.32 V off, where 0.25 was allowed and predicting no change gives 0.44. That supports a large change's direction, and not its size. The other quantities are unchecked. No measured shift was compared for Ge. No measured shift was compared for W.", "limits": "There is no silicon channel, gate metal or fixed charge, and the layer was put at the interface by hand. The potentials have no explicit long-range electrostatics. PET-MAD's energies favour large dipoles more than r²SCAN's do, so it probably exaggerates differences between layers. The slab's free faces can set its gap. The melt's height is fixed by an assumed volume for each oxide, which the added thickness mostly repeats.", "note": "This is one small glass. Its step scatters from glass to glass by 0.6 to 1.2 V, depending on the layer, so only the mean of many is a prediction. A state's shares are as the DFT code divides it among the atoms, and another division would give other shares.", "zero_of_the_shifts": "The blank only adds HfO₂ to HfO₂, which should shift nothing, yet its vacuum step lies 0.26 ± 0.05 V from that of the stack with no layer, for an unknown cause. So the zero of these shifts is unsure by about that much, and those from the blank were mostly more negative than the measured ones.", "threshold_shift_of_all_cells_V": {"mean": -0.291, "standard_error": 0.09, "cells": 120, "mean_from_the_stack_with_no_layer": -0.028}, "r2SCAN": {"vacuum_step_hafnia_less_silica_eV": -1.372, "slab_gap_eV": 3.097, "highest_filled_state_shares": {"O": 0.95, "Si": 0.0, "Hf": 0.05, "Ge": 0.0, "W": 0.0}, "lowest_empty_state_shares": {"O": 0.37, "Si": 0.01, "Hf": 0.01, "Ge": 0.0, "W": 0.61}, "threshold_shift_V": -0.017, "largest_force_left_eV_per_angstrom": 0.459, "dopants": {"Ge": {"effective_coordination_number": 3.99, "oxygen_bond_angstrom": 1.756, "share_of_its_oxygens_on_Si": 0.75, "share_of_its_oxygens_on_Hf": 0.0}, "W": {"effective_coordination_number": 4.6, "oxygen_bond_angstrom": 1.842, "share_of_its_oxygens_on_Si": 0.33, "share_of_its_oxygens_on_Hf": 0.17}}, "Si_O_Si_bridges": 40, "oxygens_on_one_Si": 16, "O_O_bonds": 0}, "structure_from_the_learned_potentials": {"cell_angstrom": [10.5, 10.5, 30.0], "elements": "O O O Si O O Si Si O O O O O O Si O O Si Si O O O Si O O Si Si Si Si O O O Si Si O O O O O O O O O Si O Si O O O O O O Si Si Si O Si O Si O Si O O Si O Si Si O O O O O O O Hf O O O Hf O O O Hf O O O O Hf Hf Hf O Hf Hf Hf O Hf Hf O Hf O Hf Hf O O O Hf Hf O O O O O Hf O O O Hf O O O Hf Hf O Hf O Hf Hf O O O O O O O O O Hf O O O O O O O O Ge O O W O O O W O O W O O O O W O Ge O O O O O O W W O O O", "tags": "001010111011001110000110000011110101011110001100110011000111111100001100212122211211121222112121112111212212211112122212222121111112221122221212111111111111111111111111111111", "positions_angstrom": [[1.993, 1.491, 8.692], [4.124, 2.274, 7.295], [1.672, 8.642, 12.159], [9.264, 4.665, 5.771], [8.394, 9.526, 10.212], [5.684, 2.677, 5.264], [4.674, 9.668, 9.362], [5.25, 4.238, 9.542], [7.832, 1.369, 9.435], [8.797, 4.752, 7.326], [7.173, 7.425, 11.269], [0.939, 5.663, 9.349], [2.145, 7.383, 7.755], [10.11, 0.345, 8.448], [8.844, 2.686, 11.104], [9.439, 8.476, 12.217], [3.688, 3.838, 9.235], [0.971, 0.713, 7.685], [4.201, 2.12, 5.69], [4.209, 0.537, 5.327], [8.827, 8.846, 5.781], [1.602, 0.619, 11.527], [8.627, 0.042, 8.994], [0.707, 1.694, 6.402], [6.186, 9.282, 5.76], [2.077, 8.446, 6.523], [9.853, 7.606, 6.09], [4.667, 9.713, 6.148], [6.562, 1.541, 10.429], [4.795, 7.107, 12.34], [5.09, 5.925, 14.84], [6.41, 4.587, 8.462], [0.854, 7.152, 8.72], [4.113, 2.763, 13.334], [7.365, 2.613, 7.395], [5.688, 2.842, 10.213], [4.688, 10.034, 7.737], [3.2, 9.721, 10.063], [2.8, 5.854, 11.164], [0.531, 8.158, 9.957], [5.393, 1.007, 17.286], [10.065, 7.369, 7.717], [2.804, 2.816, 5.117], [7.881, 3.848, 8.312], [5.594, 0.254, 10.214], [9.354, 10.028, 17.413], [1.689, 9.894, 7.127], [1.978, 3.761, 7.393], [0.364, 5.716, 15.598], [5.342, 5.58, 10.432], [3.549, 8.567, 5.847], [7.71, 10.076, 7.784], [2.611, 9.857, 11.591], [1.297, 5.338, 10.899], [2.926, 2.761, 8.262], [8.186, 3.61, 5.098], [1.425, 3.113, 6.008], [5.212, 8.175, 9.75], [7.967, 8.805, 11.592], [6.936, 9.709, 12.536], [5.621, 7.092, 10.909], [2.717, 2.309, 12.724], [5.274, 1.615, 13.232], [0.336, 7.914, 11.574], [9.304, 6.249, 5.354], [7.235, 2.443, 5.772], [7.643, 9.903, 6.173], [7.726, 0.898, 5.482], [8.571, 3.7, 9.802], [0.131, 1.089, 13.677], [0.268, 4.088, 5.438], [0.856, 7.983, 5.539], [8.315, 4.836, 24.85], [4.132, 6.606, 19.316], [1.771, 3.083, 24.474], [9.428, 6.449, 19.398], [8.313, 1.337, 24.845], [0.299, 10.084, 23.088], [9.686, 8.334, 23.375], [4.162, 4.844, 21.225], [6.864, 1.372, 20.856], [0.297, 3.086, 23.086], [5.382, 8.324, 19.586], [2.294, 0.914, 15.32], [9.404, 8.494, 21.002], [3.022, 10.091, 22.89], [4.162, 8.329, 21.245], [1.772, 10.084, 24.476], [1.772, 6.583, 24.469], [7.022, 6.584, 24.477], [1.28, 3.748, 11.177], [2.84, 3.086, 20.779], [4.438, 8.336, 23.372], [2.678, 10.059, 20.791], [3.066, 8.336, 24.842], [7.999, 10.124, 20.676], [7.995, 6.613, 20.754], [9.422, 4.769, 21.276], [7.018, 3.084, 24.474], [6.607, 6.674, 19.295], [8.065, 3.084, 20.754], [0.211, 4.794, 19.663], [0.623, 1.335, 24.902], [6.909, 4.758, 20.876], [3.066, 4.834, 24.84], [9.685, 1.334, 23.374], [0.255, 1.442, 19.653], [5.874, 8.338, 24.902], [5.548, 3.083, 23.084], [1.136, 10.106, 19.336], [4.305, 3.09, 19.325], [4.168, 1.342, 21.22], [5.323, 1.282, 19.501], [3.024, 6.586, 22.886], [10.402, 0.435, 16.547], [5.55, 6.586, 23.087], [4.433, 1.334, 23.374], [0.625, 4.837, 24.9], [1.636, 4.813, 21.092], [8.273, 10.085, 22.891], [7.021, 10.084, 24.474], [9.684, 4.835, 23.375], [8.316, 8.334, 24.848], [5.376, 4.963, 19.532], [0.625, 8.332, 24.9], [2.764, 6.561, 20.784], [0.243, 8.1, 19.432], [6.88, 8.439, 21.028], [4.634, 4.14, 12.627], [1.659, 1.365, 21.104], [1.435, 3.084, 19.248], [8.272, 6.584, 22.892], [0.3, 6.584, 23.08], [5.873, 4.834, 24.899], [9.421, 1.304, 21.217], [3.848, 3.216, 14.902], [4.437, 4.834, 23.37], [5.872, 1.334, 24.9], [3.019, 3.08, 22.887], [3.064, 1.336, 24.85], [9.444, 3.128, 19.292], [8.27, 3.088, 22.89], [1.659, 8.268, 20.978], [5.552, 10.085, 23.081], [10.096, 1.641, 10.827], [5.443, 10.376, 13.199], [6.611, 10.02, 19.044], [6.294, 3.448, 15.686], [4.749, 4.621, 15.882], [1.407, 6.456, 19.163], [9.943, 8.583, 17.655], [0.338, 6.299, 11.818], [7.524, 3.439, 17.087], [4.077, 10.106, 19.345], [7.493, 1.949, 11.714], [0.75, 1.605, 15.362], [2.984, 5.004, 16.492], [1.07, 3.124, 16.415], [9.621, 3.314, 12.387], [7.915, 9.928, 16.597], [1.604, 4.637, 15.241], [5.322, 8.554, 17.342], [3.782, 5.685, 12.593], [8.632, 2.257, 16.494], [3.91, 9.848, 12.596], [2.525, 5.535, 13.865], [5.628, 9.948, 14.934], [0.908, 3.264, 14.077], [9.111, 0.234, 18.882], [6.086, 9.99, 16.695], [0.812, 2.226, 12.212], [8.385, 4.91, 17.143], [5.491, 4.982, 17.487], [6.836, 3.006, 18.824]]}, "structure_after_r2SCAN": {"cell_angstrom": [10.5, 10.5, 30.0], "elements": "O O O Si O O Si Si O O O O O O Si O O Si Si O O O Si O O Si Si Si Si O O O Si Si O O O O O O O O O Si O Si O O O O O O Si Si Si O Si O Si O Si O O Si O Si Si O O O O O O O Hf O O O Hf O O O Hf O O O O Hf Hf Hf O Hf Hf Hf O Hf Hf O Hf O Hf Hf O O O Hf Hf O O O O O Hf O O O Hf O O O Hf Hf O Hf O Hf Hf O O O O O O O O O Hf O O O O O O O O Ge O O W O O O W O O W O O O O W O Ge O O O O O O W W O O O", "tags": "001010111011001110000110000011110101011110001100110011000111111100001100212122211211121222112121112111212212211112122212222121111112221122221212111111111111111111111111111111", "positions_angstrom": [[1.993, 1.491, 8.692], [4.124, 2.274, 7.295], [1.729, 8.686, 12.166], [9.264, 4.665, 5.771], [8.478, 9.5, 10.175], [5.684, 2.677, 5.264], [4.725, 9.733, 9.365], [5.276, 4.263, 9.511], [7.89, 1.37, 9.454], [8.797, 4.752, 7.326], [7.297, 7.4, 11.185], [0.896, 5.655, 9.336], [2.145, 7.383, 7.755], [10.11, 0.345, 8.448], [8.941, 2.729, 11.108], [9.508, 8.495, 12.22], [3.721, 3.811, 9.242], [0.971, 0.713, 7.685], [4.201, 2.12, 5.69], [4.209, 0.537, 5.327], [8.827, 8.846, 5.781], [1.718, 0.706, 11.672], [8.638, 0.038, 8.981], [0.707, 1.694, 6.402], [6.186, 9.282, 5.76], [2.077, 8.446, 6.523], [9.853, 7.606, 6.09], [4.667, 9.713, 6.148], [6.632, 1.594, 10.452], [4.901, 7.206, 12.216], [5.529, 5.975, 14.657], [6.425, 4.609, 8.422], [0.854, 7.152, 8.72], [4.249, 2.859, 13.232], [7.365, 2.613, 7.395], [5.8, 2.918, 10.215], [4.688, 10.034, 7.737], [3.287, 9.767, 10.141], [2.844, 5.975, 11.013], [0.582, 8.164, 9.96], [5.75, 1.163, 17.168], [10.065, 7.369, 7.717], [2.804, 2.816, 5.117], [7.881, 3.848, 8.312], [5.63, 0.335, 10.208], [9.741, 10.242, 17.369], [1.689, 9.894, 7.127], [1.978, 3.761, 7.393], [0.796, 6.466, 15.591], [5.368, 5.654, 10.335], [3.549, 8.567, 5.847], [7.71, 10.076, 7.784], [2.689, 9.908, 11.664], [1.349, 5.385, 10.869], [2.926, 2.761, 8.262], [8.186, 3.61, 5.098], [1.425, 3.113, 6.008], [5.341, 8.259, 9.681], [8.052, 8.791, 11.55], [6.99, 9.713, 12.421], [5.741, 7.152, 10.804], [2.739, 2.464, 12.918], [5.33, 1.664, 12.953], [0.409, 7.941, 11.581], [9.304, 6.249, 5.354], [7.235, 2.443, 5.772], [7.643, 9.903, 6.173], [7.726, 0.898, 5.482], [8.614, 3.703, 9.785], [0.33, 1.516, 13.914], [0.268, 4.088, 5.438], [0.856, 7.983, 5.539], [8.7, 4.981, 24.702], [4.517, 6.756, 19.156], [2.156, 3.228, 24.326], [9.824, 6.589, 19.248], [8.697, 1.481, 24.697], [0.684, 10.229, 22.94], [10.07, 8.478, 23.227], [4.553, 5.001, 21.077], [7.251, 1.516, 20.72], [0.682, 3.23, 22.938], [5.763, 8.47, 19.434], [2.398, 1.676, 15.647], [9.782, 8.609, 20.876], [3.407, 10.236, 22.742], [4.536, 8.466, 21.093], [2.156, 10.229, 24.328], [2.156, 6.727, 24.321], [7.407, 6.728, 24.329], [1.417, 3.808, 11.198], [3.244, 3.218, 20.63], [4.822, 8.481, 23.224], [3.066, 10.188, 20.653], [3.45, 8.481, 24.694], [8.363, 10.259, 20.581], [8.395, 6.748, 20.601], [9.825, 4.895, 21.106], [7.403, 3.228, 24.326], [6.999, 6.821, 19.155], [8.488, 3.204, 20.588], [0.624, 4.922, 19.483], [1.007, 1.48, 24.754], [7.314, 4.866, 20.681], [3.45, 4.978, 24.692], [10.07, 1.479, 23.226], [0.667, 1.552, 19.488], [6.259, 8.482, 24.754], [5.932, 3.228, 22.936], [1.543, 10.218, 19.218], [4.734, 3.239, 19.197], [4.558, 1.484, 21.074], [5.722, 1.427, 19.356], [3.409, 6.73, 22.738], [10.788, 0.885, 16.86], [5.935, 6.73, 22.94], [4.818, 1.478, 23.226], [1.009, 4.982, 24.752], [2.028, 4.95, 20.925], [8.658, 10.229, 22.743], [7.405, 10.229, 24.326], [10.068, 4.979, 23.227], [8.7, 8.479, 24.7], [5.763, 5.131, 19.383], [1.009, 8.476, 24.752], [3.147, 6.702, 20.631], [0.623, 8.241, 19.287], [7.248, 8.578, 20.879], [4.653, 4.21, 12.413], [2.053, 1.5, 20.953], [1.86, 3.196, 19.107], [8.657, 6.729, 22.744], [0.685, 6.728, 22.932], [6.258, 4.979, 24.751], [9.827, 1.474, 21.08], [4.336, 3.302, 14.804], [4.821, 4.979, 23.222], [6.256, 1.478, 24.752], [3.403, 3.224, 22.739], [3.449, 1.48, 24.702], [9.856, 3.255, 19.104], [8.654, 3.232, 22.742], [2.027, 8.39, 20.842], [5.936, 10.23, 22.933], [10.206, 1.675, 10.896], [5.547, 10.434, 13.13], [6.985, 10.168, 18.879], [6.765, 3.595, 15.54], [5.124, 4.732, 15.735], [1.798, 6.604, 18.997], [10.362, 8.793, 17.494], [0.424, 6.328, 11.836], [7.971, 3.642, 16.92], [4.469, 10.249, 19.214], [7.596, 1.996, 11.72], [0.806, 2.268, 15.605], [3.398, 5.272, 16.306], [1.142, 3.867, 16.562], [9.723, 3.415, 12.362], [8.332, 10.235, 16.497], [1.821, 5.167, 15.228], [5.726, 8.693, 17.21], [3.887, 5.79, 12.386], [9.231, 2.65, 16.176], [3.96, 9.858, 12.717], [2.783, 5.825, 13.767], [5.964, 10.16, 14.858], [0.989, 3.803, 14.196], [9.46, 0.298, 18.886], [6.483, 10.157, 16.613], [0.896, 2.337, 12.289], [8.682, 5.176, 17.073], [5.895, 5.049, 17.35], [7.307, 3.045, 18.6]]}, "run_times": ["melt and quench of 2 cells with the learned potential PET-MAD, 64 runs (174 atoms): 2,269 to 6,109 s each on 4 vCPUs (AMD EPYC, Intel Xeon).", "r²SCAN relaxation, 127 runs (174 atoms): 127 to 1,361 s each on 16 vCPUs (AMD EPYC, Intel Xeon).", "HSE06 single point, 4 runs (174 atoms): 421 to 807 s each on 16 vCPUs (AMD EPYC, Intel Xeon)."]}